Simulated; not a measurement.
{"title": "Infrared bands before and after a step. I* + H* → HI(g), at facing atoms of two dimer rows (Si–I and Ge–H) on otherwise H-covered Si(001)-2×1", "sort": "recombinative desorption", "process": "epitaxy on Si from the vapour, or its doping, pretreatment or contamination", "equation": "I* + H* → HI(g)", "surface": "H-covered Si(001)-2×1: rows of dimers, eight to a cell. Each dangling bond bears H, except at the reacting site. The site is facing atoms of two dimer rows (Si and Ge), of which the first bears I and the second H. In the equation, * marks a group on the surface.", "series": [{"series": "recombinative desorption, as the reaction changes (crystal: Si; face: (001)-2×1; cover of the other sites: H; site: facing atoms of two dimer rows; site's atoms: Si and Ge)", "what_changes": "the reaction", "here": "I* + H* → HI(g), at facing atoms of two dimer rows (Si–I and Ge–H)"}, {"series": "recombinative desorption, as the site changes (reaction: I* + H* → HI(g); crystal: Si; face: (001)-2×1; cover of the other sites: H; site's atoms: Si and Ge)", "what_changes": "the site", "here": "at facing atoms of two dimer rows (Si–I and Ge–H)"}, {"series": "recombinative desorption, as the site's atoms change (reaction: I* + H* → HI(g); crystal: Si; face: (001)-2×1; cover of the other sites: H; site: facing atoms of two dimer rows)", "what_changes": "the site's atoms", "here": "at facing atoms of two dimer rows (Si–I and Ge–H)"}, {"series": "recombinative desorption, as the cover of the other sites changes (reaction: I* + H* → HI(g); crystal: Si; face: (001)-2×1; at facing atoms of two dimer rows (Si–I and Ge–H))", "what_changes": "the cover of the other sites", "here": "H"}], "method": {"structures": "The slab has 7 atomic layers, and was built at the bulk's r²SCAN+rVV10 lattice constants. Its lowest two layers are held, as is the underside's ending of H. The top's reconstruction and cover were chosen, and weren't tested against others. A learned potential (or in a few steps a rule) proposed the step's product, and r²SCAN+rVV10 in our DFT code relaxed it and the surface before the step. Lower forms may exist. The periodic cell is 15.37 by 15.37 Å at 90°, with about 10 Å of vacuum along z. For this record each method relaxed all but the 64 held atoms again, in that same cell, by our quasi-Newton optimiser on VASP's forces, to 0.015 eV/Å unless a doubt says otherwise.", "dft": "Plane-wave PAW DFT in VASP 6.6.1, with a cutoff of 520 eV, the single k-point (0.25, 0.25), Gaussian smearing of 0.02 eV, a dipole correction, and no spin unless a note says so. A value is r²SCAN+rVV10's unless it names another method.", "vibrations": "Each method's force constants are from central differences of its forces, at ±0.03 Å, or ±0.015 Å for an H on C, N, O, F or another H. Only the atoms whose positions are listed move: the added and the reacting groups, some other groups whose bond to H the step stretches, shortens or turns, and some of the atoms that hold them. The others are held in place, and atoms that a translation of the slab relates share their constants.", "bands": "A band gathers nearby modes with one assignment, and gives their summed intensity and their mean wavenumber, weighted by the intensities of r²SCAN+rVV10's modes. Another method's modes, and those with every moving H replaced by D, are matched by overlap, and left out where that is poor. Modes under 300 cm⁻¹ aren't given, nor the slab's own, nor most that are dark because like groups move out of phase. A band's coupling is the kinetic energy that the held neighbours would have as free masses, as a share of its own. It's stated from 4%, where the band is less sure, and the band is left out from 8%, or from 30% for a ligand's own motion. Some that are given still lie among the slab's own phonons, and would mix with them.", "assignments": "Our code makes the assignments, by each bond's share of the potential energy and the bends' kinetic energies. Shares are rough for bends, and for bonds in a ring or a bridge, so a name with a share under half is unsure too. “On” lists a group's bonded neighbours, and a dash says nothing of a bond's order. A force constant is the Cartesian one between the bond's two atoms, along the bond, and not a valence one.", "intensities": "An intensity is the usual double-harmonic one, per mole of cells, for only the named directions of the field. The normal one is from the slope of the whole cell's dipole, so it includes the slab's screening, and is that for a field in the vacuum. That slope is found from the forces in fields of ±0.1 V/Å. The in-plane one sums both directions, from PBEsol's Born charges by perturbation theory, with no dipole correction. These are rough on so few k-points, and what their sum misses zero by is taken off the slab's own heavy atoms. ", "anharmonicity": "“With anharmonicity” is an estimate for stretches of H, which takes each bond as a Morse oscillator whose exponent is from DFT's forces at ±0.06 Å, with one exponent for all of a carbon's H. It's rough for hydrogen-bonded groups."}, "known_errors": ["Against 31 measured bands of groups on semiconductors, r²SCAN+rVV10's wavenumbers (with anharmonicity for stretches of H, and otherwise harmonic) are a median 0.6% off, or 12 cm⁻¹, with 12 too high. 30 are within 6%, and the worst is 7% off. Of 23 differences of 20 cm⁻¹ or more between like bands, 23 have the right sign, and their median error is 30%. That passed our marks, which were a median of 2.5%, nine in ten within 6%, four signs in five, and differences to 50%.", "Intensities weren't checked on surfaces. In 21 measured bands of 8 small gases, r²SCAN+rVV10's are a median 18% off, and lie between 0.7 and 1.6 times the measured ones, which are themselves unsure by 10 to 20%.", "On 10 structures, letting one more shell of atoms move moved the bands above 1200 cm⁻¹ by a median of under 0.1% (at most 0.9%), and moved or split the lower ones by a median 0.7% (at most 7.4%). The former's intensities of over 10 km/mol changed by a median of under 1% (at most 87%).", "On 10 structures, a cutoff of 800 eV with finer grids (or on a metal a finer k-mesh and semicore shells) moved the bands above 1200 cm⁻¹ by a median 0.4% (at most 0.9%), and moved or split the lower ones by a median 0.2% (at most 2.1%). The former's intensities of over 10 km/mol changed by a median 3% (at most 25%).", "Wavenumbers are unscaled, and are for this one structure at rest, with its periodic images moving in phase. Overtones, Fermi resonances, line widths, temperature, other conformers and sites, and coupling to groups that are held are all left out."], "before_the_step": {"moving_atoms": "GeSiHI", "modes_given": "3 of 12", "bands": [{"assignment": "Ge–H stretch of GeH on three Si", "at": "Ge10", "modes": 1, "harmonic_per_cm": {"r²SCAN+rVV10": 2085, "rev-vdW-DF2": 1996, "PBEsol": 2021}, "with_anharmonicity_per_cm": 2005, "harmonic_with_D_per_cm": 1484, "normal_intensity_km_per_mol": {"r²SCAN+rVV10": 19, "rev-vdW-DF2": 17, "PBEsol": 15}, "in_plane_intensity_km_per_mol": {"PBEsol": 38}, "bond_Å": {"r²SCAN+rVV10": 1.536, "rev-vdW-DF2": 1.551, "PBEsol": 1.544}, "force_constant_eV_per_Å2": 15.3}, {"assignment": "bend of GeH on three Si", "at": "Ge10", "modes": 2, "harmonic_per_cm": {"r²SCAN+rVV10": 565, "rev-vdW-DF2": 539, "PBEsol": 539}, "range_per_cm": [560, 567], "harmonic_with_D_per_cm": 403, "normal_intensity_km_per_mol": {"r²SCAN+rVV10": 0.2, "rev-vdW-DF2": 0.3, "PBEsol": 0.2}, "in_plane_intensity_km_per_mol": {"PBEsol": 560}}], "strongest_left_out_for_their_coupling": ["Si–I stretch of I on Si"], "agreement": "rev-vdW-DF2's wavenumbers lie a mean 4.4% below r²SCAN+rVV10's. PBEsol's wavenumbers lie a mean 3.8% below r²SCAN+rVV10's.", "positions_Å": "Ge10 3.13 7.69 13.78; Si11 8.41 7.69 13.68; I159 7.45 7.69 15.97; H160 3.68 7.69 15.21"}, "difference_spectrum": {"about": "r²SCAN+rVV10's harmonic spectrum of the moving groups alone, after the step less before, for a field along the normal, with Gaussian lines 20 cm⁻¹ wide at half height. These are its largest peaks above 950 cm⁻¹ that come from the bands given, each as the km/mol of one line of the same height. A band that only shifts makes a loss beside a gain, though one of the two can be too low or too weak to be listed. Gases aren't included. Nor are any groups that were held, whose intensities can change by as much or more, as an adsorbate screens or turns them.", "peaks": [{"per_cm": 2085, "loss": 19, "mostly": "Ge–H stretch of GeH on three Si"}]}, "notes": ["No bands were calculated after the step, where the reacting site has only bare atoms."], "run_times": ["r²SCAN+rVV10 relaxation in VASP, after a rough warm-up in PBEsol (160 atoms): 880 s on 32 vCPUs (AMD EPYC).", "r²SCAN+rVV10 force constants and dipole derivatives by finite differences in VASP, after a rough warm-up in PBEsol (160 atoms): 6,623 s on 32 vCPUs (AMD EPYC).", "r²SCAN+rVV10 forces in two fields along the normal in VASP, after a rough warm-up in PBEsol (160 atoms): 1,206 s on 32 vCPUs (AMD EPYC).", "rev-vdW-DF2 relaxation in VASP, after a rough warm-up in PBEsol (160 atoms): 1,414 s on 16 vCPUs (AMD EPYC).", "rev-vdW-DF2 force constants and dipole derivatives by finite differences in VASP, after a rough warm-up in PBEsol (160 atoms): 8,846 s on 16 vCPUs (AMD EPYC).", "rev-vdW-DF2 forces in two fields along the normal in VASP, after a rough warm-up in PBEsol (160 atoms): 1,431 s on 16 vCPUs (Intel Xeon).", "PBEsol relaxation in VASP, after a rough warm-up in PBEsol (160 atoms): 1,038 s on 16 vCPUs (AMD EPYC).", "PBEsol force constants and dipole derivatives by finite differences in VASP, after a rough warm-up in PBEsol (160 atoms): 5,727 s on 16 vCPUs (AMD EPYC).", "PBEsol Born charges by perturbation theory in VASP, after a rough warm-up in PBEsol (160 atoms): 3,621 s on 16 vCPUs (AMD EPYC).", "PBEsol forces in two fields along the normal in VASP, after a rough warm-up in PBEsol (160 atoms): 801 s on 16 vCPUs (AMD EPYC)."]}